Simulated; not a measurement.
{"formula": "BaSr2O3", "space_group": "P-3m1", "property": "point defect", "of": {"defect": "O vacancy", "site": ["O", "2d", "1/3", "2/3", 0.8189]}, "method": {"name": "r²SCAN supercell at one k-point, searched from several starting structures in PBEsol, corrected for its size, and set against HSE06's band edges", "program": "VASP 6.6.1, with our DFT code for the band edges and the permittivity, and pydefect 0.10.1 for the correction", "known_error": "Seven anion vacancies' levels were 0.6 eV from measured ones on average; formation energies were 0.5 eV off for Schottky and Frenkel pairs, nearly all in halides, and a like calculation of neutral oxygen vacancies was 0.8 eV off."}, "notes": ["The remaining notes are on the crystal's structure and ground state.", "The gap in r²SCAN is typically 20 to 30% too narrow, by our tests."], "caution": "Some of these results are doubtful; see the notes after them.", "structure": {"cell": {"a": 3.731, "c": 9.195}, "sites": [["Ba", "1a", 0, 0, 0], ["Sr", "2d", "1/3", "2/3", 0.3404], ["O", "1b", 0, 0, 0.5], ["O", "2d", "1/3", "2/3", 0.8189]], "relaxed_in": "r²SCAN", "starting_structure": "a calculated one from the Open Quantum Materials Database"}, "values": {"host_band_gap_eV": 4.16, "stable_charges": [2, 1, 0], "further_charges_may_be_stable": true, "transition_levels": [{"charges": "+2/+1", "above_valence_band_eV": 2.48, "below_conduction_band_eV": 1.68}, {"charges": "+1/0", "above_valence_band_eV": null, "below_conduction_band_eV": null}], "formation_energy_with_fermi_level_at_valence_band_top_eV": {"+2": -5.21, "+1": -2.73, "0": 1.31}, "formation_energy_with_fermi_level_in_mid_gap_eV": -1.05, "growth_for_these_energies": {"favours_the_defect": "most", "chemical_potentials_from_elements_at_0_K_eV": {"O": -5.46}, "in_equilibrium_with": ["the phases into which the crystal would decompose, in its place", "solid BaO from the Materials Project", "solid Ba₂O from our own calculations"]}, "opposite_growth": {"chemical_potentials_from_elements_at_0_K_eV": {"O": -1.1}, "in_equilibrium_with": ["the phases into which the crystal would decompose, in its place", "O₂ gas at 1000 K and 1 bar"], "adds_to_formation_energy_eV": 4.36}, "unpaired_electrons": {"+2": 0, "+1": 1, "0": 0}, "capture_of_a_carrier": {"charge_before": 1, "captures": "hole", "zero_phonon_line_eV": 2.48, "relaxation_energy_eV": 0.69, "mean_phonon_energy_meV": 40, "huang_rhys_factor": 17.4, "classical_barrier_to_nonradiative_capture_eV": 1.16, "emission_peak_if_radiative_eV": 1.79, "emission_width_at_300_K_eV": 0.48}}, "ground_state": {"method": "r²SCAN", "program": "our DFT code", "energy_above_hull_meV_per_atom": 20, "magnetic_order": "none"}, "notes_on_the_results": {"notes": ["Charges from +2 to 0 were calculated, in a supercell of 54 atoms whose images lie 11.2 Å apart. There, at one mean-value k-point, away from Γ, VASP relaxed six defect structures with PBEsol, and then, with r²SCAN, the best at each charge that the defect held. A relaxation stops, often at its first step in the second functional, once it is predicted to gain under 4 meV more in the first or 8 meV in the second, and that gain is counted. One that runs out of steps may have up to 50 meV left. The size correction (after Kumagai and Oba) uses a static permittivity of 23 to 25 by axis. Of two sites it is on the one that is lowest at a charge of +2, by 0.20 eV in PBEsol. Its other charges were started only there, and on another site its levels may differ.", "Aligned by the mean electrostatic potential, HSE06's valence-band top lies 0.74 eV below r²SCAN's, and its conduction-band bottom 0.32 eV above r²SCAN's, whose gap is 3.09 eV with the supercell's settings. Unless it is said below, a deep level stays put while those edges move, so its depth changes by that edge's shift.", "It isn't clear whether one of its orbitals shifts with a band edge from r²SCAN to HSE06, which leaves its donor level and its acceptor level unsettled.", "At a charge of +2, its 3 nearest Sr (at first 2.61 Å away) move about 0.2 Å outwards, and its 3 nearest Ba (at first 2.72 Å away) move about 0.15 Å outwards. At a charge of +1, with one unpaired electron and 73% of the atoms' spin on three Ba and three Sr, its 3 nearest Sr (at first 2.61 Å away) move about 0.1 Å outwards, and its 3 nearest Ba (at first 2.72 Å away) move about 0.1 Å outwards. At a charge of 0, its 3 nearest Sr (at first 2.61 Å away) move about 0.1 Å outwards, and its 3 nearest Ba (at first 2.72 Å away) move about 0.05 Å outwards.", "These energies put the crystal 20 meV per atom above its competing phases of other formulas, which is within the functional's error, so it is taken as level with them, which narrows the chemical potentials' range or fixes them.", "At a charge of +1 the defect can capture a hole from the valence-band top, which frees 2.48 eV. The atoms then move, by 1.9 amu^½ Å in mass-weighted distance, and give 0.69 eV to phonons, so the emission peaks at 1.79 eV. Of that relaxation, 0.40 eV is the correction for the cell's size, mostly for the ions' polarisation beyond it. The motion and its forces are only those within the cell. By the forces that set off that motion, the phonons' mean energy is 40 meV, and so the Huang–Rhys factor is 17. That makes the band 0.39 eV wide at half its height in the cold, and 0.48 eV at 300 K. The two states' parabolas cross 1.2 eV up, which is the classical barrier to capture without light. Any error in HSE06's gap passes into these energies. Stiff modes rule the phonons' mean energy, so the Huang–Rhys factor is a lower bound. The hole is taken from its band's edge, though by this method it first traps itself in this crystal, by 0.47 eV, which would lower the zero-phonon line by as much. In our tests in GaN, this method's emission peaks were 0.15 to 0.9 eV too low.", "No run was made at a negative charge, since the search stops where PBEsol shows no level of the defect's own for more electrons, so such a state isn't ruled out.", "These numbers aren't settled, and are only for information. Counted from the valence-band top, the runs put the level (+1/0) at 4.04 eV.", "O₂ is taken as no richer than at 1000 K and 1 bar, and all else is at 0 K. With the Fermi level less than 2.73 eV above the valence-band top its energy is below zero, so it would form until it had pushed the Fermi level back.", "HSE06 often makes so wide a gap too narrow, by a few tenths of an eV or, in the widest, by over 2 eV, so levels may lie further from one edge or both than is given, and one just inside the true gap may be missed. The edges' error also passes into the formation energies of charged states, and of those with a shallow or localised carrier."]}, "run_times": {"this_property": ["Our DFT code, r²SCAN single point (6 atoms, 72 k-points): 3 s on 4 vCPUs (Intel Xeon 6975P-C).", "Our DFT code, HSE06 single point with band energies (6 atoms, 50 k-points, bands at 1 k-point): 14 s on 16 vCPUs (AMD EPYC).", "Our DFT code, r²SCAN single point with band energies (6 atoms, 243 k-points, bands at 4 k-points): 5 s on 4 vCPUs (Intel Xeon 6975P-C).", "Our DFT code, r²SCAN DFPT Γ-point phonons, permittivity and Born charges with their ground state (6 atoms, 72 k-points, further k-points of its own for the field's response): 23 s on 4 vCPUs (Intel Xeon Platinum 8488C).", "pydefect, finite-size charge corrections, 8 runs: 2 to 3 s each on 4 vCPUs (AMD EPYC), summing to 22 s.", "Its runs, timed or not, include those on the perfect crystal, and any on an element, but not those behind its hull of competing phases."]}}